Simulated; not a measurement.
{"formula": "Fe2Sb3As", "space_group": "Pm", "property": "orbital make-up of the electronic states", "method": {"name": "r²SCAN, with Löwdin's projections of the states", "program": "our DFT code", "known_error": "In our tests on 61 crystals, our DFT code and VASP agreed within 0.05 eV on a centre and 1 point on a share nine times in ten, but another choice of orbitals often changes a share by 10 to 60% of itself, and typically moves a centre by 0.1 eV, or by 0.3 for an early metal's d and 0.7 for a metal's p."}, "notes": ["Our DFT code projects the states on free atoms' orbitals, made orthogonal by Löwdin's method, and our own script averages over energy, so counts and shares are approximate.", "A shell's centre is the mean energy of the middle 80% of its filled states, over all its element's atoms, and its marks are the means around their 10% and 90% points. Its count includes its share of the bonds, so a formally empty shell has one too.", "Energies are from the Fermi level, and states are counted down to −12 eV, or −17 for Sb 5s, Sb 5p, As 4s and As 4p. A shell may have gaps between its marks, so its centre is a mean and needn't be a level. Weight in a distant band can pull a mark far out, and the centre too.", "Densities of states are of both spins, and are converged to about 5%, except beside narrow peaks and in dips. Those at the Fermi level are averaged over about 0.1 eV, so beside a steep edge they take in its tail.", "The rest of the states lies in shells that aren't named, such as most elements' outer s, or in no orbital, as between the atoms. Most metals' empty p shells aren't projected on, so their neighbours' counts and shares take in part of that weight.", "These states are calculated without spin–orbit coupling, which would split Sb 5p.", "The remaining notes are on the crystal's structure and ground state.", "r²SCAN puts the magnetic metals Cr, Fe and Co too low in energy beside many of their compounds, so one that has been made can seem unstable, most of all where that element is among its competing phases.", "r²SCAN can give a metal moments that are too large, or that the real one lacks, and can choose the wrong order."], "values": {"filled_shells": {"Fe 3d": {"electrons_per_atom": 6.9, "centre_eV": -2.12, "lower_mark_eV": -4.0, "upper_mark_eV": -0.5}, "Sb 5s": {"electrons_per_atom": 1.7, "centre_eV": -9.38, "lower_mark_eV": -11.7, "upper_mark_eV": -4.9}, "Sb 5p": {"electrons_per_atom": 3.3, "centre_eV": -3.24, "lower_mark_eV": -7.3, "upper_mark_eV": -1.0}, "As 4s": {"electrons_per_atom": 1.7, "centre_eV": -10.98, "lower_mark_eV": -12.6, "upper_mark_eV": -6.8}, "As 4p": {"electrons_per_atom": 3.6, "centre_eV": -3.22, "lower_mark_eV": -6.3, "upper_mark_eV": -1.1}}, "states_at_the_fermi_level_per_eV_per_atom": 0.29, "mean_states_per_eV_per_atom_in_ranges_from_the_fermi_level": {"−1.5 to 0 eV": 0.83, "−0.3 to 0 eV": 0.48, "0 to 0.3 eV": 0.25, "0 to 1.5 eV": 0.51}, "shares_at_the_fermi_level_percent": {"Fe 3d": 60, "Sb 5p": 26, "As 4p": 7, "Sb 5s": 2, "the rest": 5}, "states_at_the_fermi_level_per_eV_per_atom_of_its_element": {"Fe 3d": 0.52, "Sb 5s": 0.012, "Sb 5p": 0.15, "As 4s": 0.009, "As 4p": 0.11}}, "structure": {"cell": {"a": 5.554, "b": 3.364, "c": 6.381, "beta": 91.53}, "sites": [["Fe", "1a", 0, 0, 0], ["Fe", "1b", 0.4663, 0.5, 0.4783], ["Sb", "1a", 0.1716, 0, 0.6259], ["Sb", "1a", 0.7685, 0, 0.346], ["Sb", "1b", 0.662, 0.5, 0.8525], ["As", "1b", 0.2855, 0.5, 0.1342]], "relaxed_in": "r²SCAN", "starting_structure": "a calculated one from the Open Quantum Materials Database"}, "ground_state": {"method": "r²SCAN", "program": "our DFT code", "energy_above_hull_meV_per_atom": 90, "magnetic_order": "ferrimagnetic"}, "notes_on_the_results": {"notes": ["Within 1.5 eV of the Fermi level the density of states, per eV and atom and averaged over about 0.1 eV, is highest (1.32) at −1.45 eV. Within 1.5 eV of the Fermi level it is lowest (0.24) at +0.15 eV."]}, "run_times": {"this_property": ["Our DFT code, r²SCAN single point with density of states (6 atoms, 462 k-points, 2,640-point k-mesh for the density of states, spin-polarised): 2.4 min on 16 vCPUs (AMD EPYC)."]}}